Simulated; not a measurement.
{"formula": "ReFeP", "space_group": "Pnma", "property": "relaxed structure and formation energy", "method": {"name": "r²SCAN", "program": "our DFT code", "known_error": "On compounds other than oxides and halides in our tests, it missed measured formation enthalpies by 0.06 eV per atom and volumes by 1.6% on average. Its competing phases and elements may have used any of our builds. Put on one zero, their energies agreed within 0.13 meV per atom in nine of ten, but about one magnetic run in fifty ended in another state."}, "notes": ["A learned potential took the relaxation's first steps, and DFT finished it. No distortion of lower symmetry was looked for, except any that an order of spins or orbitals brings, so the crystal may be unstable against one.", "The values with spin–orbit coupling rest on a further run, with no atom moved. All the others leave it out. In our tests on six compounds, our DFT code and VASP differed by 0.01 eV per atom on average in the coupling's effect on the formation energy.", "The hull is built from a list of measured and predicted phases of these elements, in the same method. Most of those were relaxed by a learned potential and then loosely by DFT, which in a few left the potential's cell as it was.", "In our tests the cohesive energies of 22 transition metals missed by 0.4 eV per atom on average, and a compound carries its elements' errors in proportion.", "The states at the Fermi level are averaged over about 0.1 eV.", "The formation energy is relative to hcp Re, ferromagnetic bcc Fe and black P (measured enthalpies usually start from red P or else from white P, which lies higher).", "Our list of phases has no other structure of this formula, so none was compared.", "r²SCAN puts the magnetic metals Cr, Fe and Co too low in energy beside many of their compounds, so one that has been made can seem unstable, most of all where that element is among its competing phases. In our tests, the formation energies of CoSb, Co₂P, Zr₂Co, HfCo₂, FeGe, FeSi and Cr₃Si lay about 0.1 to 0.2 eV per atom above measured ones, but those of Pt's alloys with Cr or Fe (CrPt₃, FePt, FePt₃ and Fe₃Pt) lay about as far below."], "values": {"formation_energy_eV_per_atom": -0.265, "energy_above_hull_meV_per_atom": 51, "cohesive_energy_eV_per_atom": 5.46, "band_gap_eV": 0.0, "states_at_fermi_level_per_eV_per_atom": 0.26, "unenhanced_sommerfeld_coefficient_mJ_per_K2_per_mol_of_atoms": 0.62, "density_g_per_cm3": 13.01, "volume_Å3_per_atom": 11.62, "magnetic_order": "none", "formation_energy_with_spin_orbit_eV_per_atom": -0.239, "band_gap_with_spin_orbit_eV": 0.0, "states_at_fermi_level_with_spin_orbit_per_eV_per_atom": 0.29, "dimensions_of_bonding": 3, "is_polar": false, "nearest_neighbours_Å": {"Fe–P": 2.15, "Re–P": 2.29}, "neighbours": {"Re": "5 P (1 at 2.29, 2 at 2.55 and 2 at 2.60 Å), 6 Fe at 2.70 to 2.74 Å and 4 Re (2 at 2.87 and 2 at 3.06 Å) [1 more P at 3.34 Å]", "Fe": "4 P (2 at 2.15 and 2 at 2.31 Å), 2 Fe at 2.61 Å and 6 Re at 2.70 to 2.74 Å [FeP₄ tetrahedron, angles 101 to 115°]", "P": "4 Fe (2 at 2.15 and 2 at 2.31 Å) and 5 Re (1 at 2.29, 2 at 2.55 and 2 at 2.60 Å)"}, "lowest_mixture_of_other_formulas": [{"formula": "Re2P", "space_group": "Pnma", "share_of_atoms": 0.5, "formation_energy_eV_per_atom": -0.307, "structure_is_from": "the Materials Project"}, {"formula": "Fe3P", "space_group": "I-4", "share_of_atoms": 0.333, "formation_energy_eV_per_atom": -0.264, "structure_is_from": "the Materials Project"}, {"formula": "FeP", "space_group": "Pnma", "share_of_atoms": 0.167, "formation_energy_eV_per_atom": -0.45, "structure_is_from": "the Materials Project"}], "energy_above_that_mixture_meV_per_atom": 51}, "structure": {"cell": {"a": 5.712, "b": 3.745, "c": 6.518}, "sites": [["Re", "4c", 0.0325, 0.25, 0.1648], ["Fe", "4c", 0.1389, 0.25, 0.568], ["P", "4c", 0.2666, 0.25, 0.8787]], "relaxed_in": "r²SCAN", "before_relaxation": {"source": "a calculated one from the Materials Cloud three-dimensional crystals database, as copied in the data set Massive Atomic Diversity", "space_group": "Pnma", "cell": {"a": 5.699, "b": 3.732, "c": 6.518}, "sites": [["Re", "4c", 0.031, 0.25, 0.166], ["Fe", "4c", 0.14, 0.25, 0.5678], ["P", "4c", 0.2664, 0.25, 0.8791]]}}, "notes_on_the_results": {"notes": ["Through its 5 P, Re shares edges with 6 Re and 6 Fe, and corners with 8 Re (Re–P–Re 134 to 140°) and 8 Fe. Through its 4 P, Fe shares edges with 6 Re and 2 Fe, and corners with 8 Re and 8 Fe (Fe–P–Fe 109 to 126°).", "The relaxed crystal is itself among the listed phases, one built by analogy with a form of MnFeP.", "No lower state came from starting with parallel or opposed spins.", "It has no gap, as the valence and conduction bands overlap, by at least 0.23 eV.", "With spin–orbit coupling it has no gap, as the valence and conduction bands overlap by at least 0.13 eV. Without it there is none, as they overlap by at least 0.23 eV. The two overlaps come from different k-points, so a change in them needn't all be the coupling's."]}, "run_times": {"relaxation_and_ground_state": ["Our DFT code, r²SCAN single point, 4 runs (12 atoms): from 12 s (360 k-points, light settings) to 22 s (648 k-points) on 4 vCPUs (AMD EPYC), summing to 65 s.", "Our DFT code, r²SCAN single point, 16 runs (spin-polarised, light settings): from 11 s (12 atoms, 320 k-points) to 42 s (24 atoms, 160 k-points) on 16 vCPUs (AMD EPYC), summing to 5.9 min.", "Our DFT code, r²SCAN relaxation, 5 runs: from 14 s (12 atoms, 280 k-points, 7 steps) to 65 s (24 atoms, 120 k-points, spin-polarised, 9 steps) on 16 vCPUs (AMD EPYC), summing to 3.6 min.", "Our DFT code, r²SCAN single point with band energies, 2 runs (12 atoms, 320 k-points): 13 s (bands at 256 k-points) and 21 s (bands at 871 k-points) on 16 vCPUs (AMD EPYC).", "Our DFT code, r²SCAN single point with band energies, 2 runs (12 atoms, 320 k-points): 19 s (bands at 7 k-points) and 22 s (bands at 39 k-points) on 4 vCPUs (AMD EPYC).", "Our DFT code, r²SCAN single point with density of states (12 atoms, 160 k-points, 1,280-point k-mesh for the density of states): 8 s on 16 vCPUs (AMD EPYC).", "Our DFT code, r²SCAN+SOC single point with density of states (12 atoms, 160 k-points, 1,280-point k-mesh for the density of states): 57 s on 16 vCPUs (AMD EPYC).", "Our DFT code, r²SCAN+SOC single point with band energies (12 atoms, 160 k-points, bands at 16 k-points): 13 s on 16 vCPUs (AMD EPYC).", "Together these used 3.2 vCPU-hours."]}}